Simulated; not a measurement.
{"material": "ZrCu5", "space_group": "F-43m (216)", "method": "Plane-wave PAW DFT in our DFT code, on a perfect, fully ordered crystal, which may really be disordered, or stable only at another pressure or temperature. The main method, r²SCAN, relaxed it at 0 K within its space group, and searched its primitive cell for a lower electronic or magnetic state. Its Fermi surface is in r²SCAN, PBEsol, LAK (the meta-GGA of Lebeda, Aschebrock and Kümmel), HSE06 and r²SCAN with spin–orbit coupling, all from that structure and any moments, with no further search. Spin–orbit coupling is left out unless it's named. The interpolated bands were cut into sheets at a row of energies, for a thermal mean at 295 K, and Chambers's formula was summed over the electrons' semiclassical orbits on them, without magnetic breakdown. Except in any section on phonons, the scattering isn't calculated. Every state is assumed to have either the same mean free path λ or the same relaxation time, whose size then cancels from the weak-field Hall coefficient.", "definitions": "The Hall tensor R is that of E = (R B) × J, and is negative for electrons. Its mean is a third of its trace. The Hall density is 1/|eR|, from that mean, and counts the carriers only for a single round pocket. ρλ is the resistivity times an equal path, and its mean is that of the mean conductivity. The Hall mobility is the size of the mean R over the mean resistivity, so in an anisotropic metal it mixes directions. It's left out where the anisotropy is extreme, or puts it above the mobility for every choice of axes. The ballistic conductance is per area of the named plane. x lies along a, y in the plane of a and b, and z at right angles to both.", "tests": "Our tests, as shares of a Hall tensor's largest component (or of 0.5e-10 m³/C, if that is more), for assumed scattering: in the main method, finer meshes and sheets moved about 4,000 metals' tensors at 0 K by a median 0.3%, about one in 100 by over 10%, and the worst by 56%. Our own sum over the triangles stands in for the orbits where the usual sheets failed, where ρλ differs over tenfold between directions, or where the tensors at 0 and 295 K lie very far apart. In PBEsol, VASP with BoltzTraP2 repeated 131 cells of up to 8 atoms within a median 2.5% for equal paths and 5% for equal times, though a tenth were over about 20% off, and the worst 73%. The finer settings moved the mean transverse magnetoresistance at 100 T nm by a median 0.3% of itself and up to 20%, where it's over 0.001%. HSE06's k-mesh is twice as coarse as the others', and neither it nor the phonons' meshes were tested.", "lab_check": "Our Hall coefficients missed their lab check, which was fixed beforehand for equal paths. In 15 nonmagnetic compounds at room temperature, two of them silicides and none an aluminide, the main method's differed from the measured ones by a median 59%, with one sign wrong, and 5 of 14 elements' signs were wrong too. For equal times the compounds' differed by 57%, with no sign wrong. With the phonons' own scattering they differed by 39%, with no sign wrong, in the 14 that gave a value. Most of the measurements are of films or were read off figures, and three doubtful ones were left out. Other studies of three of our worst misses, which we looked for only afterwards, differ from those used by up to tenfold and lie nearer to ours, so these figures may overstate our errors up to twofold.", "series": ["The Cu–Zr system: Hall coefficients"], "doubts": ["Some of these results are doubtful; see the notes after them."], "with_the_phonons'_scattering": {"method": "The linearised Boltzmann equation was solved at 295 K, at each functional's own 0 K lattice and without spin–orbit coupling, with harmonic phonons and their couplings from density-functional perturbation theory. It leaves out thermal expansion, anharmonicity, defects and all other scattering. The mean free path is ρλ over the resistivity, averaged over three axes.", "by_method": {"r²SCAN": {"Hall_coefficient_1e-10_m3_C": -0.667, "resistivity_uohm_cm": 33.5, "mean_free_path_nm": 3.35, "Hall_mobility_cm2_V_s": 2.0, "cell_lengths_A": [6.823, 6.823, 6.823]}}, "the_resistivity's_lab_check": "This method missed its lab check. At room temperature the main method differed from the measured phonon-limited resistivities of 10 compounds by a factor of 1.6 on average (7 too low). Studies of one compound can differ by 70%. It differed from 16 less certain values, most of which include defects' resistance, by a factor of 1.9 on average (15 too low)."}, "Hall_coefficient_at_295_K_for_assumed_scattering_1e-10_m3_C": {"r²SCAN": {"equal_mean_free_paths": 0.503, "equal_relaxation_times": -0.575}, "PBEsol": {"equal_mean_free_paths": 0.737, "equal_relaxation_times": -0.342}, "LAK": {"equal_mean_free_paths": 0.377, "equal_relaxation_times": -0.66}, "HSE06": {"equal_mean_free_paths": -1.45, "equal_relaxation_times": -1.35}, "r²SCAN with spin–orbit coupling": {"equal_mean_free_paths": 0.504, "equal_relaxation_times": -0.574}}, "its_mean_for_equal_paths": {"sign": "The methods disagree on its sign.", "range_across_methods_1e-10_m3_C": 2.19, "as_percent_of_their_mean_size": 310.0, "equal_times_give_the_opposite_sign_in": ["r²SCAN", "PBEsol", "LAK", "r²SCAN with spin–orbit coupling"]}, "from_that_mean": {"HSE06": {"sign": "as of electrons", "Hall_density_1e22_per_cm3": 4.31, "Hall_density_per_atom": 0.571, "Hall_mobility_for_each_nm_of_path_cm2_V_s": 1.32}}, "by_band_in_r²SCAN_for_equal_paths": {"about": "The bands near the Fermi level, upwards in energy, but for those with next to no part. Two that a screw axis sticks together on a face of the zone count as one.", "bands": [{"percent_of_the_conductivity": 0.0, "part_of_the_mean_Hall_coefficient_1e-10_m3_C": 0.014}, {"percent_of_the_conductivity": 100.0, "part_of_the_mean_Hall_coefficient_1e-10_m3_C": 0.489}]}, "magnetoresistance": {"about": "The rise of the resistivity in a field, in % and to no finer than 0.001, for equal paths. It depends only on the field times the path. A mean is over fields and currents along x, y and z. These values have no lab check.", "transverse_mean": {"r²SCAN": {"100 T nm": 0.76, "1000 T nm": 28.0}, "PBEsol": {"100 T nm": 0.81, "1000 T nm": 30.0}, "LAK": {"100 T nm": 0.77, "1000 T nm": 28.0}, "HSE06": {"100 T nm": 0.87, "1000 T nm": 30.0}, "r²SCAN with spin–orbit coupling": {"100 T nm": 0.76, "1000 T nm": 28.0}}, "longitudinal_mean": {"r²SCAN": {"100 T nm": 0.38, "1000 T nm": 8.6}, "PBEsol": {"100 T nm": 0.39, "1000 T nm": 8.6}, "LAK": {"100 T nm": 0.42, "1000 T nm": 9.3}, "HSE06": {"100 T nm": 0.61, "1000 T nm": 15.0}, "r²SCAN with spin–orbit coupling": {"100 T nm": 0.38, "1000 T nm": 8.6}}}, "Fermi_surface": {"r²SCAN": {"rho_lambda_1e-16_ohm_m2": 11.2, "mean_speed_1e5_m_s": 3.93, "ballistic_conductance_1e15_S_m2": {"(001)": 0.642, "(110)": 0.676, "(111)": 0.659}}, "PBEsol": {"rho_lambda_1e-16_ohm_m2": 11.1, "mean_speed_1e5_m_s": 3.63, "ballistic_conductance_1e15_S_m2": {"(001)": 0.655, "(110)": 0.682, "(111)": 0.664}}, "LAK": {"rho_lambda_1e-16_ohm_m2": 11.3, "mean_speed_1e5_m_s": 3.88, "ballistic_conductance_1e15_S_m2": {"(001)": 0.637, "(110)": 0.673, "(111)": 0.657}}, "HSE06": {"rho_lambda_1e-16_ohm_m2": 11.0, "mean_speed_1e5_m_s": 4.93, "ballistic_conductance_1e15_S_m2": {"(001)": 0.657, "(110)": 0.694, "(111)": 0.685}}, "r²SCAN with spin–orbit coupling": {"rho_lambda_1e-16_ohm_m2": 11.3, "mean_speed_1e5_m_s": 3.93, "ballistic_conductance_1e15_S_m2": {"(001)": 0.641, "(110)": 0.675, "(111)": 0.658}}}, "at_0_K": {"Hall_coefficient_1e-10_m3_C": {"r²SCAN": {"equal_mean_free_paths": 0.652, "equal_relaxation_times": -0.384}}, "largest_change_of_a_component_with_finer_meshes_and_sheets_in_r²SCAN": {"equal_mean_free_paths": {"1e-10_m3_C": 0.0, "percent_of_the_largest_component": 0.0}, "equal_relaxation_times": {"1e-10_m3_C": 0.002, "percent_of_the_largest_component": 0.6}}}, "copper_calculated_likewise": {"Hall_coefficient_at_295_K_1e-10_m3_C": {"with_the_phonons'_scattering": {"r²SCAN": -0.399, "PBEsol": -0.389, "RPBE": -0.477}, "equal_mean_free_paths": {"r²SCAN": -0.357, "PBEsol": -0.358, "LAK": -0.35, "HSE06": -0.375}, "equal_relaxation_times": {"r²SCAN": -0.452, "PBEsol": -0.453, "LAK": -0.444, "HSE06": -0.472}}, "transverse_magnetoresistance_at_100_T_nm_percent": {"r²SCAN": 0.027, "PBEsol": 0.027, "LAK": 0.027, "HSE06": 0.028}}, "structure_in_r²SCAN": {"conventional_cell": {"lengths_A": [6.8233, 6.8233, 6.8233], "angles_deg": [90.0, 90.0, 90.0]}, "primitive_vectors_A": [[0.0, 3.4117, 3.4117], [3.4117, 0.0, 3.4117], [3.4117, 3.4117, 0.0]], "fractional_sites": [["Zr", 0.0, 0.0, 0.0], ["Cu", 0.25, 0.25, 0.25], ["Cu", 0.6241, 0.6241, 0.6241], ["Cu", 0.6241, 0.6241, 0.1276], ["Cu", 0.6241, 0.1276, 0.6241], ["Cu", 0.1276, 0.6241, 0.6241]]}, "notes_on_the_results": {"doubts": ["The mean Hall coefficient's sign depends on the scattering: r²SCAN's for equal paths is the opposite of that for equal times and the phonons' own scattering in r²SCAN, and so may be wrong."]}, "run_times": ["r²SCAN relaxation of the crystal, with a search for lower electronic states, in our DFT code (6 atoms): 66 s on 32 vCPUs (AMD EPYC 9755).", "r²SCAN Fermi sheets at 295 K, with their orbits in a magnetic field, in our DFT code (6 atoms): 88 s on 16 vCPUs (AMD EPYC).", "r²SCAN Fermi sheets at 0 K, with their orbits in a magnetic field, in our DFT code, 2 runs (6 atoms): 7 to 20 s each on 16 vCPUs (AMD EPYC, AMD EPYC 9R45).", "PBEsol Fermi sheets at 295 K, with their orbits in a magnetic field, in our DFT code (6 atoms): 51 s on 16 vCPUs (AMD EPYC).", "LAK Fermi sheets at 295 K, with their orbits in a magnetic field, in our DFT code (6 atoms): 33 s on 16 vCPUs (AMD EPYC 9R45).", "HSE06 Fermi sheets at 295 K, with their orbits in a magnetic field, in our DFT code (6 atoms): 53 s on 16 vCPUs (AMD EPYC).", "r²SCAN with spin–orbit coupling Fermi sheets at 295 K, with their orbits in a magnetic field, in our DFT code (6 atoms): 202 s on 16 vCPUs (AMD EPYC 9755).", "r²SCAN phonons and their Hall coefficient, in our DFT code (6 atoms): 1,288 s on 32 vCPUs (AMD EPYC)."]}